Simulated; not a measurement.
{"formula": "BaCa3Ag2", "space_group": "C2/m", "property": "orbital make-up of the electronic states", "method": {"name": "r²SCAN, with Löwdin's projections of the states", "program": "our DFT code", "known_error": "In our tests on 61 crystals, our DFT code and VASP agreed within 0.05 eV on a centre and 1 point on a share nine times in ten, but another choice of orbitals often changes a share by 10 to 60% of itself, and typically moves a centre by 0.1 eV, or by 0.3 for an early metal's d and 0.7 for a metal's p."}, "notes": ["Our DFT code projects the states on free atoms' orbitals, made orthogonal by Löwdin's method, and our own script averages over energy, so counts and shares are approximate.", "A shell's centre is the mean energy of the middle 80% of its filled states, over all its element's atoms, and its marks are the means around their 10% and 90% points. Its count includes its share of the bonds, so a formally empty shell has one too.", "Energies are from the Fermi level, and states are counted down to −12 eV, or −17 for Ba 5p. A shell may have gaps between its marks, so its centre is a mean and needn't be a level. Weight in a distant band can pull a mark far out, and the centre too.", "Densities of states are of both spins, and are converged to about 5%, except beside narrow peaks and in dips. Those at the Fermi level are averaged over about 0.1 eV, so beside a steep edge they take in its tail.", "The rest of the states lies in shells that aren't named, such as most elements' outer s, or in no orbital, as between the atoms. Most metals' empty p shells aren't projected on, so their neighbours' counts and shares take in part of that weight.", "The empty d shells of Ba and Ca are projected on for the shares, and not for the counts.", "The d shells of Ba and Ca are wide enough to take in part of the neighbours' states, so their weight at the Fermi level can be too high.", "These states are calculated without spin–orbit coupling, which would split Ba 5p."], "caution": "The crystal's structure or ground state is in some doubt; see the notes after the results.", "values": {"filled_shells": {"Ba 5p": {"electrons_per_atom": 6.0, "centre_eV": -14.28, "lower_mark_eV": -14.5, "upper_mark_eV": -14.1}, "Ag 4d": {"electrons_per_atom": 9.9, "centre_eV": -5.0, "lower_mark_eV": -5.3, "upper_mark_eV": -4.8}}, "states_at_the_fermi_level_per_eV_per_atom": 0.75, "mean_states_per_eV_per_atom_in_ranges_from_the_fermi_level": {"−1.5 to 0 eV": 0.55, "−0.3 to 0 eV": 0.75, "0 to 0.3 eV": 0.79, "0 to 1.5 eV": 1.05}, "shares_at_the_fermi_level_percent": {"Ca 3d": 39, "Ba 5d": 24, "Ag 4d": 1, "the rest": 37}, "states_at_the_fermi_level_per_eV_per_atom_of_its_element": {"Ba 5d": 1.05, "Ca 3d": 0.58, "Ag 4d": 0.022}}, "structure": {"cell": {"a": 19.294, "b": 4.161, "c": 10.972, "beta": 106.38}, "sites": [["Ba", "4i", 0.1138, 0, 0.1412], ["Ca", "4i", 0.037, 0, 0.6749], ["Ca", "4i", 0.3145, 0, 0.1317], ["Ca", "4i", 0.3376, 0, 0.5048], ["Ag", "4i", 0.2348, 0, 0.7036], ["Ag", "4i", 0.4714, 0, 0.114]], "relaxed_in": "r²SCAN", "starting_structure": "a calculated one from the Alexandria database"}, "ground_state": {"method": "r²SCAN", "program": "our DFT code", "energy_above_hull_meV_per_atom": 57, "magnetic_order": "none"}, "notes_on_the_results": {"notes": ["Within 1.5 eV of the Fermi level the density of states, per eV and atom and averaged over about 0.1 eV, is highest (1.29) at +0.75 eV. Within 1.5 eV of the Fermi level it is lowest (0.35) at the lower end of that range.", "The remaining notes are on the crystal's structure and ground state.", "The crystal's relaxation moved far from the starting structure."]}, "run_times": {"this_property": ["Our DFT code, r²SCAN single point with density of states, 2 runs (12 atoms, 324 k-points, 1,792-point k-mesh for the density of states): 90 to 97 s each on 16 vCPUs (AMD EPYC).", "Of these, the runs added for the analysis of the shells (methods run: r²SCAN) used 24 vCPU-minutes.", "Of these, the runs added for the analysis of the Fermi level (methods run: r²SCAN) used 26 vCPU-minutes.", "A calculation may also rest on runs that weren't added for it."]}}